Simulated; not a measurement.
{"formula": "PbAcCu2F8", "space_group": "I-4", "property": "plasma frequency and Fermi velocity", "method": {"name": "r²SCAN+U (U = 3 eV on Cu)", "program": "The DFT code and BoltzTraP2 26.3.1", "known_error": "In our tests on 28 metals, its plasma frequencies missed the measured ones by 13% in the median and were mostly too high, most of all in the magnets Fe and FeSn, at 1.7 and 2.6 times the measured."}, "notes": ["BoltzTraP2 interpolated the bands from 456 irreducible k-points. The sums over the Fermi surface are at 300 K, without spin–orbit coupling. The plasma frequency is Drude's, unscreened. All electrons are taken to have one mean free path λ, which isn't calculated. Correlations that make electrons heavier are left out.", "These figures depend on the U, and this method can leave a real Mott insulator metallic.", "These are the figures of the magnetic order that is given, and can change much with that order.", "The remaining notes are on the crystal's structure and ground state.", "r²SCAN+U can choose the wrong magnetic order, or give one to a crystal that really has none."], "caution": "The crystal's structure or ground state is in some doubt; see the notes after the results.", "structure": {"cell": {"a": 5.678, "c": 11.64}, "sites": [["Pb", "2a", 0, 0, 0], ["Cu", "2b", 0, 0, 0.5], ["Cu", "2c", 0, 0.5, 0.25], ["Ac", "2d", 0, 0.5, 0.75], ["F", "8g", 0.1485, 0.2805, 0.5745], ["F", "8g", 0.148, 0.7818, 0.181]], "relaxed_in": "r²SCAN+U (U = 3 eV on Cu)", "starting_structure": "a calculated one from the Alexandria database"}, "values": {"plasma_frequency_eV": 0.27, "rms_fermi_velocity_1e5_m_per_s": 0.19, "resistivity_times_mean_free_path_1e-16_ohm_m2": 135, "lowest_plasma_frequency_eV": 0.26, "highest_plasma_frequency_eV": 0.28, "resistivity_times_mean_free_path_along_best_axis_1e-16_ohm_m2": 130, "resistivity_times_mean_free_path_along_worst_axis_1e-16_ohm_m2": 147, "spin_polarisation_of_current_percent": -100}, "ground_state": {"method": "r²SCAN+U", "program": "dft", "energy_above_hull_meV_per_atom": 121, "magnetic_order": "ferromagnetic", "kind_of_order_is_decided_in_this_method": false}, "notes_on_the_results": {"notes": ["The plasma frequency is 0.28 eV in the ab plane and 0.26 along c, with a root mean square of 0.27.", "The resistivity times λ is 130 × 10⁻¹⁶ Ω m² in the ab plane and 147 along c, with a harmonic mean of 135.", "The mean plasma frequency is 0.00 eV for the majority spin and 0.27 eV for the minority spin, which add in squares. In these sums the two spins have 0.00 and 1.22 states per eV and atom. With one relaxation time, the current's spin polarisation is 100%, in favour of the minority spin.", "The remaining notes are on the crystal's structure and ground state.", "The lowest calculated mixture of competing phases rests on the fitted energy of Cu, with which that metal's compounds are usually off by 0.1 eV for each of its atoms, and seldom by over 0.3. Alloys and other metal-rich compounds of Cu are left out in r²SCAN+U, and one of them might lower the mixture.", "The magnetic order is undecided, since the lowest states are too close to rank with confidence.", "The Cu ions lie on a symmetry axis and, by a rough count from the net moment, may have their d level partly filled. Uniform strains that split it led to no clearly lower state, but no run started from a Jahn–Teller distortion that alternates from ion to ion. So r²SCAN+U could have missed a gap that needs such a distortion, or an order of the orbitals or charges.", "The ground state's Fermi level lies less than 0.1 eV above a gap of about 1.7 eV, with 1 electron between them for every 12 atoms, and less than 0.1 eV below a gap of about 2.9 eV, with 1 hole between them for every 12 atoms.", "The crystal comes out as a metal with its U, which suits insulators: a U favours moments, and an order of charges or orbitals that would open a gap can be missed."]}, "run_times": {"this_property": ["r²SCAN+U single point with band energies, 5 runs (12 atoms, 576 k-points, spin-polarised): from 2.6 min (bands at 456 k-points) to 3.9 min (bands at 320 k-points) on 16 vCPUs (Intel Xeon), summing to 16 min.", "BoltzTraP2, band interpolation and Boltzmann transport, 3 runs (12 atoms, 2 bands): from 5 s (67 irreducible k-points) to 6 s (456 irreducible k-points) on 4 vCPUs (AMD EPYC), summing to 17 s.", "Together these used 4.2 vCPU-hours."]}}